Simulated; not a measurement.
{"formula": "Cs3BiU2S9", "space_group": "P-3m1", "property": "effective masses", "method": {"name": "r²SCAN+rVV10 without spin–orbit coupling or phonons, as the bare bands' conductivity masses, averaged over each edge's carriers at 300 K", "program": "The DFT code and BoltzTraP2 26.3.1"}, "notes": ["A carrier's mass is the harmonic mean over directions.", "The distance to the next band is the least at one k-point, among the states within 0.1 eV of the edge.", "A density-of-states mass gives the effective density of states at 300 K, and can lie under the conductivity mass where a band isn't parabolic.", "Spin–orbit coupling splits a degenerate valence top, and can make the holes' density-of-states mass lighter.", "Values are capped at 50 mₑ. A heavier mass is only rough, and the interpolation's noise can make it far too light.", "In reality an actinide's 5f bands are much changed by spin–orbit coupling and by correlation, which are left out, so the figures for any edge that is made of them are only a rough guide.", "The remaining notes are on the crystal's structure and ground state.", "The ground state's two gaps alone don't show whether spin–orbit coupling has inverted the bands.", "Without spin–orbit coupling, the gap in r²SCAN+rVV10 of a compound of Pb, Bi or Po can be far wider than the real one, as it is in PbTe and Bi₂Te₃.", "With spin–orbit coupling a gap in r²SCAN+rVV10 is usually too narrow, unless the bands are inverted, so it needn't be nearer the real one than the gap without."], "caution": "Some of these results are doubtful; see the notes after them.", "structure": {"cell": {"a": 7.39, "c": 9.107}, "sites": [["Cs", "1a", 0, 0, 0], ["Cs", "2d", "1/3", "2/3", 0.3374], ["Bi", "1b", 0, 0, 0.5], ["U", "2d", "1/3", "2/3", 0.8349], ["S", "3e", 0.5, 0, 0], ["S", "6i", 0.1732, 0.8268, 0.6807]], "relaxed_in": "r²SCAN+rVV10", "starting_structure": "a calculated one from the Alexandria database"}, "values": {"electron_mass_mₑ": 41, "electron_masses_by_direction_mₑ": {"in the ab plane": 35, "along c": "over 50"}, "electron_density_of_states_mass_mₑ": 27, "effective_density_of_conduction_states_at_300_K_per_cm3": 3.5e+21, "conduction_bottom_at": "A", "distance_to_the_next_conduction_band_eV": 0.0, "hole_mass_mₑ": 0.74, "hole_masses_by_direction_mₑ": {"in the ab plane": 0.69, "along c": 0.87}, "hole_density_of_states_mass_mₑ": 3.5, "effective_density_of_valence_states_at_300_K_per_cm3": 1.6e+20, "valence_top_at": "A", "distance_to_the_next_valence_band_eV": 0.0}, "ground_state": {"method": "r²SCAN+rVV10", "program": "dft", "energy_above_hull_meV_per_atom": 38, "magnetic_order": "none"}, "notes_on_the_results": {"notes": ["Electrons, whose edge lies at A: 34.8 mₑ in the ab plane and 65 along c, with a harmonic mean of 41.2. Their density-of-states mass, with all bands and valleys, is 26.9 mₑ. At the edge's own wavevector, the next band lies 0.02 eV higher. Among the states within 0.1 eV of the edge, that vertical distance falls to zero.", "Three bands meet at the valence top, to within 5 meV.", "Spin–orbit coupling may invert these bands, which would make these masses false.", "With spin–orbit coupling the conduction bottom is at H, so the electrons' masses may differ from these.", "A check of the slopes at some points suggests that the interpolation makes the electrons about 9% too heavy."], "on_the_method": {"known_error": "We have no test on bands as narrow as its electrons', whose masses depend strongly on the functional, and whose real carriers often hop as small polarons."}}, "run_times": {"this_property": ["r²SCAN+rVV10 single point with band energies, 6 runs (15 atoms, 72 k-points): from 9 s (bands at 24 k-points) to 46 s (bands at 320 k-points) on 16 vCPUs (Intel Xeon), summing to 2.8 min.", "BoltzTraP2, band interpolation and Boltzmann transport (15 atoms, 12 bands, 584 irreducible k-points): 11 s on 4 vCPUs (AMD EPYC).", "Together these used 46 vCPU-minutes."]}}